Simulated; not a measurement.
{"formula": "ScSbS3", "space_group": "P2_1/m", "property": "band gap", "method": {"name": "HSE06, without phonons or spin–orbit coupling, but for the values that name the coupling", "program": "dft", "known_error": "In our tests on 150 semiconductors to which it gave 1 to 4 eV, HSE06 missed the measured gap by 0.3 eV on average, and was up to about 1 eV too narrow in ionic ones."}, "notes": ["The change that spin–orbit coupling makes to the gap is from HSE06 made self-consistent with it.", "Coordinates of k are in the reciprocal axes of the conventional cell."], "values": {"band_gap_eV": 1.33, "gap_type": "indirect", "valence_top_at": "zone-boundary point k = (0.5, 0, 0)", "conduction_bottom_at": "Γ", "least_direct_gap_eV": 1.7, "least_direct_gap_at": "zone-boundary point k = (0.5, 0, 0)", "band_gap_with_spin_orbit_eV": 1.31, "least_direct_gap_with_spin_orbit_eV": 1.69}, "structure": {"cell": {"a": 6.814, "b": 3.745, "c": 9.111, "beta": 90.57}, "sites": [["Sc", "2e", 0.0678, 0.25, 0.1784], ["Sb", "2e", 0.4196, 0.25, 0.8014], ["S", "2e", 0.0946, 0.25, 0.6704], ["S", "2e", 0.4029, 0.25, 0.336], ["S", "2e", 0.7872, 0.25, 0.9872]], "relaxed_in": "r²SCAN+rVV10", "starting_structure": "a calculated one from the Alexandria database"}, "ground_state": {"method": "r²SCAN+rVV10", "program": "dft", "energy_above_hull_meV_per_atom": 48, "band_gap_eV": 0.89, "band_gap_with_spin_orbit_eV": 0.87, "magnetic_order": "none"}, "run_times": {"this_property": ["HSE06 single point with band energies, 2 runs (10 atoms, bands at 1 k-point): 17 s (18 k-points) and 97 s (72 k-points) on 16 vCPUs.", "HSE06+SOC single point with band energies (10 atoms, 18 k-points, bands at 1 k-point): 1.7 min on 16 vCPUs (AMD EPYC).", "Together these used 58 vCPU-minutes."]}}